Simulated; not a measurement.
{"material": "amorphous SiO₂/largely crystalline HfO₂ with an oxide layer of 75% Nd and 25% Sr", "family": "dipole layers between amorphous silica and largely crystalline hafnia", "design": {"dopant": "Nd", "codopant": "Sr", "share": 25}, "added_cations_1e14_per_cm2": {"Nd": 5.44, "Sr": 1.81}, "method": "Learned potentials made this structure. NEP89 quenched the two films, and PET-MAD relaxed them, and then, with every mass set to 25 u, melted the middle of the stack at 5000 K, held it at 3200 K for 4.5 ps, cooled it to 1400 K in 9 ps and then to 100 K, and relaxed it. r²SCAN in our DFT code at 500 eV (PAW, Γ point, dipole correction) then relaxed it for up to 12 steps, towards 0.12 eV/Å. Atoms tagged 0 stayed where the potentials put them, and those tagged 2 moved as one body. The undoped stacks' and crystalline oxides' values were calculated beforehand in our DFT code, with the same PAW files. A threshold shift is the vacuum step of a blank, which is the same stack with a layer of HfO₂, less this stack's. The learned potential is poor for open 4f shells, so it melted La in place of Nd, and only the DFT relaxation tells the two apart. There Nd is trivalent, with its 4f electrons held in the core, so their levels are left out of the gap.", "check_against_measurements": "This method missed its check: for six elements, differences between mean shifts were 0.32 V off, where 0.25 was allowed and predicting no change gives 0.44. That supports a large change's direction, and not its size. The other quantities are unchecked. No measured shift was compared for Nd. Measured with Sr alone, in other stacks: the most negative of five caps of unknown dose (Kirsch et al., Applied Physics Letters, 2008), whose shifts were 0.25 to 0.6 V in size (Sivasubramani et al., VLSI Symposium 2007).", "limits": "There is no silicon channel, gate metal or fixed charge, and the layer was put at the interface by hand. The potentials have no explicit long-range electrostatics. PET-MAD's energies favour large dipoles more than r²SCAN's do, so it probably exaggerates differences between layers. The slab's free faces can set its gap. The melt's height is fixed by an assumed volume for each oxide, which the added thickness mostly repeats.", "note": "This is one small glass. Its step scatters from glass to glass by 0.6 to 1.2 V, depending on the layer, so only the mean of many is a prediction. A state's shares are as our DFT code divides it among the atoms, and another division would give other shares.", "caution": "Some of these results are doubtful; see the notes after them.", "zero_of_the_shifts": "The blank only adds HfO₂ to HfO₂, which should shift nothing, yet its vacuum step lies 0.26 ± 0.05 V from that of the stack with no layer, for an unknown cause. So the zero of these shifts is unsure by about that much, and those from the blank were mostly more negative than the measured ones.", "threshold_shift_of_all_cells_V": {"mean": -0.916, "standard_error": 0.079, "cells": 127, "mean_from_the_stack_with_no_layer": -0.652}, "r2SCAN": {"vacuum_step_hafnia_less_silica_eV": -1.15, "slab_gap_eV": 3.772, "highest_filled_state_shares": {"Si": 0.0, "O": 0.96, "Hf": 0.01, "Nd": 0.02, "Sr": 0.01}, "lowest_empty_state_shares": {"Si": 0.0, "O": 0.44, "Hf": 0.55, "Nd": 0.01, "Sr": 0.0}, "threshold_shift_V": -0.268, "largest_force_left_eV_per_angstrom": 0.115, "dopants": {"Nd": {"effective_coordination_number": 5.74, "oxygen_bond_angstrom": 2.387, "share_of_its_oxygens_on_Si": 0.37, "share_of_its_oxygens_on_Hf": 0.77}, "Sr": {"effective_coordination_number": 5.53, "oxygen_bond_angstrom": 2.578, "share_of_its_oxygens_on_Si": 0.42, "share_of_its_oxygens_on_Hf": 0.67}}, "Si_O_Si_bridges": 43, "oxygens_on_one_Si": 10, "O_O_bonds": 0}, "structure_from_the_learned_potentials": {"cell_angstrom": [10.5, 10.5, 29.0], "elements": "Si O O Si Si Si Si O O Si Si O Si O O O O O O Si O O Si O O O O Si O Si O Si O O O O O O Si O O O Si O Si O Si Si O Si O Si Si O O Si O O O O O O O Si O Si O O O O O O O O O Hf Hf Hf O O O Hf O Hf O Hf O Hf Hf Hf O O O Hf O O Hf Hf O O Hf Hf O O O Hf O O Hf O O Hf O O O O O Hf Hf O O Hf O O Hf O O Hf Hf O O O O O O O O O O O Hf O O O Nd O O Nd Nd Sr Nd O O O O O Nd O Sr Nd O O O", "tags": "0001100000110101011101100110010111110111010011111000110111100100101010101212122222122221221121121121212111221112112121221122122221112112112111221111111111111111111", "positions_angstrom": [[0.76, 0.581, 5.721], [4.452, 4.374, 7.887], [8.65, 3.185, 6.61], [2.645, 2.6, 9.727], [8.935, 3.544, 10.057], [4.683, 7.5, 6.42], [5.706, 1.906, 5.813], [0.191, 9.733, 6.427], [2.17, 0.05, 5.068], [8.631, 1.666, 6.021], [6.886, 5.506, 10.12], [5.279, 5.52, 10.266], [9.533, 9.768, 7.57], [7.654, 2.274, 15.449], [4.379, 6.017, 5.807], [3.547, 3.787, 10.39], [1.183, 1.844, 6.646], [10.156, 1.726, 12.632], [7.35, 3.961, 9.866], [6.513, 0.349, 12.749], [5.341, 3.475, 5.548], [5.644, 10.155, 9.182], [8.538, 4.942, 12.577], [3.704, 10.429, 7.323], [3.813, 7.754, 7.776], [5.284, 10.405, 11.781], [7.578, 3.936, 13.378], [9.352, 4.511, 7.214], [2.787, 3.875, 5.91], [1.508, 4.162, 14.575], [4.206, 8.718, 5.43], [6.689, 2.974, 14.338], [10.146, 9.879, 9.013], [5.408, 3.736, 14.935], [9.162, 1.936, 10.187], [6.618, 8.357, 10.914], [7.197, 1.58, 5.27], [4.021, 8.467, 10.366], [4.028, 4.954, 9.37], [9.447, 4.195, 11.465], [8.646, 0.603, 7.263], [3.688, 1.428, 9.352], [1.56, 3.396, 6.857], [2.054, 3.38, 8.402], [3.069, 7.755, 9.254], [0.08, 4.564, 15.329], [0.144, 8.89, 10.199], [1.273, 2.046, 12.471], [1.622, 8.413, 9.606], [7.62, 7.162, 7.569], [9.89, 1.242, 5.027], [4.726, 0.668, 8.353], [5.415, 9.3, 10.561], [2.153, 0.929, 13.171], [8.622, 8.436, 7.566], [9.441, 0.898, 11.442], [7.238, 6.605, 9.026], [1.572, 2.154, 10.837], [9.214, 6.027, 13.536], [9.582, 4.357, 8.81], [0.354, 4.46, 6.578], [9.766, 7.726, 10.783], [4.675, 0.869, 5.093], [4.265, 4.461, 6.262], [7.974, 0.354, 11.93], [3.661, 10.243, 5.698], [2.931, 6.139, 9.465], [8.454, 5.859, 6.985], [1.409, 3.551, 13.077], [5.608, 1.663, 7.43], [7.482, 5.818, 11.608], [6.298, 7.531, 6.682], [4.307, 0.048, 18.68], [6.591, 1.62, 23.97], [8.205, 7.914, 15.371], [5.153, 1.619, 22.444], [1.632, 1.657, 16.953], [10.408, 5.114, 22.44], [6.265, 10.368, 22.158], [9.036, 5.113, 23.908], [3.739, 6.874, 21.965], [10.403, 1.618, 22.442], [9.288, 9.713, 17.847], [5.15, 8.62, 22.45], [3.737, 10.372, 21.962], [7.738, 10.367, 23.542], [8.997, 3.358, 21.957], [6.865, 5.455, 17.927], [7.741, 6.866, 23.543], [7.742, 3.363, 23.54], [2.092, 10.391, 16.212], [3.101, 6.864, 17.913], [3.78, 8.624, 23.922], [9.256, 3.218, 16.615], [5.688, 6.617, 16.719], [8.991, 6.868, 21.958], [2.889, 10.47, 19.938], [9.704, 10.434, 19.619], [1.339, 8.619, 23.97], [7.947, 4.758, 19.595], [2.488, 6.868, 23.547], [7.743, 2.714, 20.02], [6.274, 3.367, 22.149], [2.533, 2.026, 20.224], [5.398, 4.083, 18.032], [1.033, 3.436, 19.804], [1.024, 3.366, 22.149], [6.597, 5.115, 23.97], [9.608, 6.544, 15.657], [3.278, 2.685, 17.837], [4.938, 5.249, 20.335], [2.49, 3.366, 23.544], [7.828, 0.636, 19.705], [4.061, 8.564, 14.962], [1.017, 6.868, 22.156], [4.954, 8.313, 20.311], [1.015, 10.369, 22.156], [9.238, 6.61, 19.658], [2.486, 10.37, 23.546], [9.032, 8.618, 23.913], [10.101, 1.885, 20.331], [5.932, 8.105, 15.318], [3.781, 1.619, 23.919], [3.746, 3.365, 21.961], [4.128, 3.429, 19.67], [6.266, 6.869, 22.159], [1.344, 5.116, 23.97], [10.402, 8.619, 22.442], [5.157, 5.116, 22.446], [2.305, 8.51, 19.91], [10.248, 1.55, 16.069], [10.072, 6.717, 17.791], [8.988, 10.369, 21.956], [10.0, 8.507, 20.246], [2.535, 4.784, 19.611], [6.592, 8.618, 23.973], [7.996, 2.65, 18.051], [0.374, 3.198, 17.951], [1.339, 1.622, 23.971], [5.71, 2.179, 20.13], [3.564, 6.876, 19.864], [1.179, 0.244, 18.746], [3.785, 5.117, 23.915], [9.031, 1.613, 23.915], [1.304, 8.453, 17.623], [2.167, 3.049, 15.563], [6.135, 7.023, 13.702], [3.662, 4.979, 16.623], [8.117, 8.03, 12.524], [5.482, 1.689, 17.09], [8.6, 10.278, 15.776], [6.835, 9.778, 13.911], [10.451, 5.083, 20.358], [6.476, 9.821, 16.639], [6.149, 1.802, 13.328], [8.248, 5.063, 16.524], [2.249, 9.396, 14.168], [10.48, 10.11, 11.361], [4.701, 5.335, 12.999], [6.439, 9.355, 18.915], [2.594, 5.373, 14.52], [7.467, 7.176, 18.891], [0.533, 7.928, 15.384]]}, "structure_after_r2SCAN": {"cell_angstrom": [10.5, 10.5, 29.0], "elements": "Si O O Si Si Si Si O O Si Si O Si O O O O O O Si O O Si O O O O Si O Si O Si O O O O O O Si O O O Si O Si O Si Si O Si O Si Si O O Si O O O O O O O Si O Si O O O O O O O O O Hf Hf Hf O O O Hf O Hf O Hf O Hf Hf Hf O O O Hf O O Hf Hf O O Hf Hf O O O Hf O O Hf O O Hf O O O O O Hf Hf O O Hf O O Hf O O Hf Hf O O O O O O O O O O O Hf O O O Nd O O Nd Nd Sr Nd O O O O O Nd O Sr Nd O O O", "tags": "0001100000110101011101100110010111110111010011111000110111100100101010101212122222122221221121121121212111221112112121221122122221112112112111221111111111111111111", "positions_angstrom": [[0.76, 0.581, 5.721], [4.452, 4.374, 7.887], [8.65, 3.185, 6.61], [2.684, 2.617, 9.71], [9.035, 3.565, 10.089], [4.683, 7.5, 6.42], [5.706, 1.906, 5.813], [0.191, 9.733, 6.427], [2.17, 0.05, 5.068], [8.631, 1.666, 6.021], [6.99, 5.512, 10.142], [5.382, 5.484, 10.299], [9.533, 9.768, 7.57], [8.04, 2.388, 15.306], [4.379, 6.017, 5.807], [3.616, 3.772, 10.366], [1.183, 1.844, 6.646], [10.296, 1.779, 12.633], [7.435, 3.95, 9.976], [6.755, 0.439, 12.659], [5.341, 3.475, 5.548], [5.689, 10.17, 9.143], [8.778, 5.104, 12.514], [3.704, 10.429, 7.323], [3.813, 7.754, 7.776], [5.483, 10.479, 11.752], [7.799, 4.138, 13.34], [9.352, 4.511, 7.214], [2.787, 3.875, 5.91], [1.888, 4.338, 14.441], [4.206, 8.718, 5.43], [7.0, 3.074, 14.254], [10.195, 9.866, 8.994], [5.723, 3.786, 14.923], [9.34, 1.979, 10.151], [6.802, 8.435, 10.864], [7.197, 1.58, 5.27], [4.187, 8.463, 10.389], [4.107, 4.958, 9.398], [9.631, 4.258, 11.433], [8.646, 0.603, 7.263], [3.699, 1.417, 9.353], [1.56, 3.396, 6.857], [2.054, 3.38, 8.402], [3.188, 7.778, 9.294], [0.487, 4.798, 15.205], [0.296, 8.944, 10.186], [1.416, 2.132, 12.462], [1.774, 8.5, 9.599], [7.62, 7.162, 7.569], [9.89, 1.242, 5.027], [4.726, 0.668, 8.353], [5.571, 9.342, 10.55], [2.314, 1.031, 13.144], [8.622, 8.436, 7.566], [9.645, 0.954, 11.398], [7.242, 6.592, 9.01], [1.614, 2.187, 10.819], [9.505, 6.193, 13.42], [9.582, 4.357, 8.81], [0.354, 4.46, 6.578], [9.967, 7.768, 10.807], [4.675, 0.869, 5.093], [4.265, 4.461, 6.262], [8.176, 0.369, 11.794], [3.661, 10.243, 5.698], [3.044, 6.169, 9.534], [8.454, 5.859, 6.985], [1.601, 3.656, 13.001], [5.608, 1.663, 7.43], [7.681, 5.934, 11.55], [6.298, 7.531, 6.682], [4.813, 0.274, 18.521], [7.074, 1.878, 23.749], [8.665, 8.182, 15.156], [5.636, 1.877, 22.223], [2.017, 1.821, 16.773], [10.892, 5.373, 22.219], [6.748, 10.626, 21.936], [9.519, 5.371, 23.687], [4.223, 7.133, 21.744], [10.886, 1.877, 22.22], [9.762, 9.938, 17.644], [5.634, 8.878, 22.229], [4.221, 10.63, 21.741], [8.222, 10.626, 23.321], [9.481, 3.617, 21.736], [7.254, 5.676, 17.787], [8.224, 7.125, 23.321], [8.225, 3.622, 23.319], [2.484, 10.53, 16.086], [3.459, 7.063, 17.706], [4.263, 8.882, 23.701], [9.67, 3.436, 16.434], [6.043, 6.782, 16.6], [9.474, 7.127, 21.736], [3.37, 10.719, 19.742], [10.171, 10.678, 19.404], [1.822, 8.878, 23.748], [8.395, 5.008, 19.439], [2.972, 7.127, 23.326], [8.216, 2.953, 19.842], [6.757, 3.625, 21.928], [2.982, 2.257, 20.048], [5.81, 4.271, 17.862], [1.492, 3.688, 19.58], [1.508, 3.625, 21.928], [7.08, 5.373, 23.749], [10.025, 6.775, 15.512], [3.67, 2.89, 17.671], [5.415, 5.504, 20.11], [2.973, 3.625, 23.322], [8.285, 0.866, 19.491], [4.499, 8.758, 14.767], [1.501, 7.127, 21.935], [5.437, 8.56, 20.097], [1.499, 10.628, 21.935], [9.66, 6.85, 19.465], [2.969, 10.628, 23.325], [9.515, 8.877, 23.691], [10.548, 2.139, 20.111], [6.312, 8.303, 15.234], [4.264, 1.878, 23.697], [4.23, 3.624, 21.74], [4.588, 3.65, 19.493], [6.749, 7.128, 21.938], [1.828, 5.374, 23.748], [10.886, 8.878, 22.221], [5.641, 5.374, 22.224], [2.783, 8.76, 19.702], [10.638, 1.738, 15.903], [10.507, 6.974, 17.61], [9.471, 10.628, 21.734], [10.47, 8.752, 20.02], [3.012, 5.003, 19.374], [7.075, 8.876, 23.751], [8.422, 2.915, 17.884], [0.788, 3.412, 17.75], [1.822, 1.88, 23.75], [6.163, 2.396, 19.971], [4.039, 7.134, 19.626], [1.635, 0.474, 18.564], [4.268, 5.376, 23.693], [9.515, 1.872, 23.694], [1.696, 8.668, 17.508], [2.562, 3.24, 15.426], [6.547, 7.145, 13.677], [4.034, 5.093, 16.514], [8.322, 8.139, 12.473], [5.889, 1.887, 16.944], [8.971, 10.486, 15.617], [7.151, 9.911, 13.833], [10.921, 5.332, 20.136], [6.905, 10.012, 16.532], [6.467, 1.923, 13.213], [8.66, 5.3, 16.392], [2.584, 9.5, 14.106], [10.688, 10.183, 11.316], [5.105, 5.481, 12.986], [6.938, 9.605, 18.765], [3.013, 5.505, 14.354], [7.901, 7.431, 18.699], [0.986, 8.124, 15.223]]}, "notes_on_the_results": {"known_limit": "Where our DFT code holds a lanthanide's 4f shell in the core, it uses pslibrary's PAW files with an added f projector. That projector was set by agreement with VASP, so a repeat in VASP isn't wholly independent. "}, "run_times": ["melt and quench of 2 cells with the learned potential PET-MAD, 64 runs (163 atoms): 2,033 to 6,012 s each on 4 vCPUs (AMD EPYC, Intel Xeon).", "r²SCAN relaxation in our DFT code, 127 runs (163 atoms): 137 to 803 s each on 16 vCPUs (AMD EPYC, Intel Xeon).", "HSE06 single point in our DFT code, 4 runs (163 atoms): 498 to 912 s each on 16 vCPUs (AMD EPYC, Intel Xeon)."]}